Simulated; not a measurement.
{"material": "WP₂ on β-Ga₂O₃(010)", "family": "contacts to zinc oxide and gallium oxide", "design": {"semiconductor": "beta-Ga2O3", "face": "(010)", "contact": "WP2"}, "name": "WP₂ on β-Ga₂O₃(010)", "semiconductor": "beta-Ga2O3", "semiconductor_face": "(010)", "contact": "WP2", "contact_structure": "relaxed from COD 1537273", "contact_space_group": "Cmc2_1", "spin": "none, so any magnetic order is left out", "terminating_element": null, "segregated_element": null, "method": "Periodic cells of alternating semiconductor and contact, each with two interfaces and its own orientation of the contact, which takes the strain. The learned potential PET-MAD chose each cell's endings and arrangement. The DFT code then relaxed all but the semiconductor's middle in r²SCAN (PAW, 480 eV). A barrier joins r²SCAN's Fermi level to the bulk's HSE06 band edges through the electrostatic potential in that middle. It and the interface energy are means of the cell's two interfaces. The interface energy is against the bulk semiconductor and the strained contact, whose strain energy is the learned potential's, at the chemical potentials given, which are in the middle of any range that is left free, and against the pure element for any added atoms. That with no reservoir has each cell at the potentials that favour it least, of those that the two crystals allow. A relaxation has settled once its forces are under 0.12 eV/Å and the next step promises under 0.03 eV, or once they are under 0.35 eV/Å and two steps have gained under 0.03 eV.", "check_against_measurements": {"summary": "This method failed its comparison with measurements on such contacts. Against published electron barriers of 28 contacts on ZnO and β-Ga₂O₃, it was 0.57 eV off (root mean square), and 0.28 eV too low on average. The difference between two contacts was 0.75 eV off, which is worse than the 0.25 eV of predicting none, as it makes barriers vary with the metal far more than measured ones do. Compounds and interface energies are unchecked. That comparison came before the search was made to favour stoichiometric faces, and a rerun of most of its cases was still worse than predicting none. The calculated gaps of ZnO and β-Ga₂O₃ are only 2.50 and 4.19 eV, against a measured 3.35 (as quoted in Allen's thesis, University of Canterbury, 2008) and 4.88 (as quoted by Mock et al., Physical Review B 96, 245205, 2017), so hole barriers are probably too low. So these values are this method's, and aren't known to be a real contact's.", "properties": {}}, "notes": ["every interface is clean and at 0 K; the search lets the outer 3 to 4 Å of each crystal mix, which for a reactive metal can take up most or all of the contact, as that may be only 11 Å thick", "the search is short and can miss the lowest arrangement, and the barriers have no image lowering or band bending", "the k-mesh is shifted to leave out the zone's centre, so states at a band's very edge aren't sampled; a negative barrier means that the Fermi level lies in the band, and its size is rough", "in choosing the cells, any more or less O than a stoichiometric face has was priced at whichever end of the semiconductor's range of chemical potentials favours it least"], "caution": "Some of these results are doubtful; see the notes after them.", "electron_barrier_eV": 0.68, "hole_barrier_eV": 3.51, "hse06_band_gap_eV": 4.19, "interface_energy_J_per_m2": 2.32, "interface_energy_with_no_reservoir_J_per_m2": 2.34, "values_are": "means over the cells", "cells_without_a_result": 0, "barrier_standard_error_eV": 0.22, "barrier_standard_error_is": "from these cells' scatter", "chemical_potentials_against_the_elements_eV": {"Ga": -2.61, "O": -1.74, "W": -0.61, "P": -0.3}, "cells": [{"contact_face": "(001)", "contact_strains_percent": [1.5, -4.2], "area_angstrom2": 69.1, "formula": "Ga64O96P40W20", "electron_barrier_eV": 0.25, "hole_barrier_eV": 3.94, "interface_energy_J_per_m2": 2.39, "rough_electron_barriers_at_the_semiconductors_upper_and_lower_faces_from_the_field_in_its_middle_eV": [0.12, 0.38], "k_mesh": [6, 2, 1], "largest_force_eV_per_angstrom": 0.116, "relaxation_settled": true, "thickest_mixed_layer_angstrom": 0.0, "contact_atoms": 60, "contact_atoms_over_3.6_angstrom_from_the_semiconductors": 34, "structure_from_the_learned_potential": {"lattice_angstrom": [[5.808, 0.0, 0.0], [2.884, 11.902, 0.0], [-0.229, 0.272, 37.584]], "species": ["P", "P", "P", "P", "P", "P", "P", "P", "W", "W", "W", "W", "P", "P", "P", "P", "O", "O", "Ga", "O", "Ga", "Ga", "O", "Ga", "O", "O", "Ga", "O", "O", "O", "O", "O", "Ga", "O", "Ga", "Ga", "O", "O", "Ga", "O", "O", "Ga", "Ga", "O", "Ga", "O", "Ga", "O", "O", "O", "O", "O", "O", "Ga", "Ga", "Ga", "Ga", "Ga", "Ga", "Ga", "O", "O", "O", "O", "O", "O", "Ga", "Ga", "Ga", "Ga", "O", "O", "O", "O", "O", "O", "Ga", "Ga", "Ga", "Ga", "O", "O", "O", "O", "O", "O", "Ga", "Ga", "Ga", "Ga", "O", "O", "O", "O", "O", "O", "Ga", "Ga", "Ga", "Ga", "O", "O", "O", "O", "O", "O", "Ga", "Ga", "Ga", "Ga", "O", "O", "O", "O", "O", "O", "Ga", "Ga", "Ga", "Ga", "O", "O", "O", "O", "O", "O", "Ga", "Ga", "Ga", "Ga", "O", "O", "O", "O", "O", "O", "Ga", "Ga", "Ga", "Ga", "O", "O", "O", "O", "O", "O", "O", "Ga", "Ga", "Ga", "O", "O", "Ga", "O", "O", "O", "Ga", "O", "Ga", "O", "O", "O", "O", "Ga", "Ga", "O", "O", "Ga", "Ga", "O", "Ga", "O", "O", "Ga", "O", "O", "P", "P", "P", "P", "W", "W", "W", "W", "P", "P", "P", "P", "P", "P", "P", "P", "W", "W", "W", "W", "P", "P", "P", "P", "P", "P", "P", "P", "W", "W", "W", "W", "P", "P", "P", "P", "P", "P", "P", "P", "W", "W", "W", "W"], "cartesian_positions_angstrom": [[0.698, 0.871, -16.145], [2.797, 9.595, -16.118], [1.503, 3.807, -16.034], [2.152, 6.833, -15.991], [3.539, 0.019, -15.201], [5.142, 5.943, -15.024], [4.303, 3.057, -14.986], [5.828, 8.993, -14.977], [4.292, 10.915, -14.778], [2.208, 1.989, -14.631], [3.755, 7.9, -14.472], [2.945, 5.042, -14.442], [8.017, 11.558, -13.85], [6.071, 2.873, -13.621], [6.535, 5.093, -13.566], [2.616, 9.546, -13.256], [3.082, 6.636, -12.869], [2.782, 1.897, -12.288], [4.64, 11.082, -12.281], [6.094, 5.8, -12.202], [3.078, 3.87, -12.191], [5.567, 8.069, -12.186], [5.677, 2.312, -12.135], [4.363, 0.921, -12.116], [5.987, 9.903, -11.855], [2.983, 9.826, -11.728], [2.872, 7.015, -10.945], [1.623, 3.823, -10.747], [7.086, 7.938, -10.74], [4.179, 4.069, -10.679], [4.53, 7.726, -10.662], [1.479, 0.039, -10.655], [5.843, 4.805, -10.623], [4.374, 0.063, -10.534], [1.467, 1.9, -10.546], [7.278, 9.982, -10.476], [2.816, 6.013, -9.309], [2.829, 2.116, -9.141], [4.319, 10.814, -9.144], [5.879, 5.839, -9.135], [5.995, 2.047, -9.121], [5.714, 7.769, -9.116], [3.006, 4.126, -9.096], [5.886, 9.806, -9.074], [4.408, 1.132, -9.04], [2.723, 9.926, -9.047], [2.876, 7.003, -7.702], [4.387, 11.876, -7.632], [4.504, 7.84, -7.633], [7.101, 7.983, -7.644], [4.199, 4.01, -7.607], [1.606, 3.902, -7.628], [4.317, 0.06, -7.573], [5.818, 4.86, -7.575], [1.391, 1.905, -7.556], [7.31, 10.002, -7.54], [4.337, 10.837, -6.083], [4.355, 1.096, -6.045], [2.985, 4.098, -6.05], [5.691, 7.822, -6.066], [2.737, 9.939, -6.076], [5.96, 1.99, -6.09], [5.913, 9.828, -6.105], [2.772, 2.08, -6.101], [2.85, 6.017, -6.127], [5.859, 5.899, -6.081], [5.802, 4.873, -4.557], [2.89, 7.029, -4.557], [7.328, 10.013, -4.557], [1.364, 1.888, -4.557], [4.192, 3.996, -4.557], [4.5, 7.906, -4.557], [1.58, 3.888, -4.557], [7.111, 8.013, -4.557], [4.309, 0.045, -4.557], [4.382, 11.857, -4.557], [4.339, 10.824, -3.038], [4.352, 1.078, -3.038], [2.982, 4.062, -3.038], [5.709, 7.839, -3.038], [2.729, 9.947, -3.038], [5.962, 1.955, -3.038], [5.926, 9.839, -3.038], [2.766, 2.062, -3.038], [2.847, 5.996, -3.038], [5.844, 5.906, -3.038], [5.802, 4.873, -1.519], [2.89, 7.029, -1.519], [7.328, 10.013, -1.519], [1.364, 1.888, -1.519], [4.192, 3.996, -1.519], [4.5, 7.906, -1.519], [1.58, 3.888, -1.519], [7.111, 8.013, -1.519], [4.309, 0.045, -1.519], [4.382, 11.857, -1.519], [4.339, 10.824, 0.0], [4.352, 1.078, 0.0], [2.982, 4.062, 0.0], [5.709, 7.839, 0.0], [2.729, 9.947, 0.0], [5.962, 1.955, 0.0], [5.926, 9.839, 0.0], [2.766, 2.062, 0.0], [2.847, 5.996, 0.0], [5.844, 5.906, 0.0], [5.802, 4.873, 1.519], [2.89, 7.029, 1.519], [7.328, 10.013, 1.519], [1.364, 1.888, 1.519], [4.192, 3.996, 1.519], [4.5, 7.906, 1.519], [1.58, 3.888, 1.519], [7.111, 8.013, 1.519], [4.309, 0.045, 1.519], [4.382, 11.857, 1.519], [4.339, 10.824, 3.038], [4.352, 1.078, 3.038], [2.982, 4.062, 3.038], [5.709, 7.839, 3.038], [2.729, 9.947, 3.038], [5.962, 1.955, 3.038], [5.926, 9.839, 3.038], [2.766, 2.062, 3.038], [2.847, 5.996, 3.038], [5.844, 5.906, 3.038], [5.802, 4.873, 4.557], [2.89, 7.029, 4.557], [7.328, 10.013, 4.557], [1.364, 1.888, 4.557], [4.192, 3.996, 4.557], [4.5, 7.906, 4.557], [1.58, 3.888, 4.557], [7.111, 8.013, 4.557], [4.309, 0.045, 4.557], [4.382, 11.857, 4.557], [4.339, 10.862, 6.102], [4.34, 1.073, 6.089], [2.982, 4.046, 6.041], [5.731, 7.833, 6.001], [2.721, 10.0, 6.094], [5.954, 1.958, 6.112], [5.921, 9.859, 6.102], [2.746, 2.054, 6.119], [2.87, 5.978, 6.101], [5.858, 5.89, 6.087], [7.183, 8.007, 7.481], [7.29, 10.084, 7.552], [5.803, 4.802, 7.554], [1.343, 1.858, 7.62], [4.209, 3.912, 7.588], [4.523, 7.927, 7.564], [2.945, 7.003, 7.626], [1.588, 3.867, 7.678], [4.364, 11.841, 7.688], [4.251, 0.111, 7.685], [5.879, 7.794, 8.86], [5.792, 5.881, 9.034], [3.044, 4.077, 9.078], [2.608, 9.952, 9.092], [5.816, 9.784, 9.102], [5.939, 1.91, 9.183], [3.05, 5.981, 9.177], [4.24, 10.78, 9.224], [4.288, 1.115, 9.24], [2.729, 2.157, 9.234], [7.009, 7.852, 10.327], [7.241, 9.775, 10.593], [1.252, 1.773, 10.707], [4.494, 3.71, 10.685], [5.762, 5.204, 10.73], [4.093, 11.756, 10.769], [4.032, 0.055, 10.808], [2.547, 6.735, 10.87], [1.741, 4.953, 11.118], [2.887, 9.797, 11.874], [3.998, 3.433, 12.276], [3.39, 0.353, 12.3], [5.617, 9.303, 12.313], [4.756, 6.264, 12.461], [4.166, 11.166, 12.843], [3.51, 8.223, 12.989], [2.071, 2.24, 13.061], [2.689, 5.216, 13.137], [5.57, 2.946, 13.774], [7.741, 11.856, 13.85], [6.97, 8.793, 13.929], [6.274, 5.869, 13.978], [1.898, 0.667, 14.818], [4.076, 9.646, 14.875], [3.302, 6.656, 14.926], [2.605, 3.664, 14.933], [4.091, 1.72, 15.432], [6.233, 10.65, 15.443], [5.462, 7.662, 15.506], [4.77, 4.676, 15.516], [1.892, 7.044, 16.508], [2.644, 10.011, 16.456], [0.498, 1.076, 16.433], [1.183, 4.059, 16.512], [4.874, 6.245, 17.44], [5.585, 9.23, 17.404], [3.436, 0.304, 17.363], [4.172, 3.267, 17.411], [2.715, 5.251, 18.031], [3.432, 8.211, 18.003], [4.156, 11.191, 17.986], [2.009, 2.267, 17.984], [6.286, 5.886, 19.052], [6.988, 8.82, 19.0], [7.71, 11.832, 18.985], [5.585, 2.91, 19.016], [3.337, 6.655, 19.984], [4.049, 9.599, 19.932], [1.89, 0.703, 19.884], [2.651, 3.694, 19.93], [5.501, 7.665, 20.617], [6.184, 10.612, 20.483], [4.048, 1.731, 20.508], [4.797, 4.694, 20.6]]}, "structure_relaxed_in_r2scan": {"lattice_angstrom": [[5.808, 0.0, 0.0], [2.884, 11.902, 0.0], [-0.197, 0.222, 37.575]], "species": ["P", "P", "P", "P", "P", "P", "P", "P", "W", "W", "W", "W", "P", "P", "P", "P", "O", "O", "Ga", "O", "Ga", "Ga", "O", "Ga", "O", "O", "Ga", "O", "O", "O", "O", "O", "Ga", "O", "Ga", "Ga", "O", "O", "Ga", "O", "O", "Ga", "Ga", "O", "Ga", "O", "Ga", "O", "O", "O", "O", "O", "O", "Ga", "Ga", "Ga", "Ga", "Ga", "Ga", "Ga", "O", "O", "O", "O", "O", "O", "Ga", "Ga", "Ga", "Ga", "O", "O", "O", "O", "O", "O", "Ga", "Ga", "Ga", "Ga", "O", "O", "O", "O", "O", "O", "Ga", "Ga", "Ga", "Ga", "O", "O", "O", "O", "O", "O", "Ga", "Ga", "Ga", "Ga", "O", "O", "O", "O", "O", "O", "Ga", "Ga", "Ga", "Ga", "O", "O", "O", "O", "O", "O", "Ga", "Ga", "Ga", "Ga", "O", "O", "O", "O", "O", "O", "Ga", "Ga", "Ga", "Ga", "O", "O", "O", "O", "O", "O", "Ga", "Ga", "Ga", "Ga", "O", "O", "O", "O", "O", "O", "O", "Ga", "Ga", "Ga", "O", "O", "Ga", "O", "O", "O", "Ga", "O", "Ga", "O", "O", "O", "O", "Ga", "Ga", "O", "O", "Ga", "Ga", "O", "Ga", "O", "O", "Ga", "O", "O", "P", "P", "P", "P", "W", "W", "W", "W", "P", "P", "P", "P", "P", "P", "P", "P", "W", "W", "W", "W", "P", "P", "P", "P", "P", "P", "P", "P", "W", "W", "W", "W", "P", "P", "P", "P", "P", "P", "P", "P", "W", "W", "W", "W"], "cartesian_positions_angstrom": [[0.658, 0.902, -16.172], [2.738, 9.63, -16.149], [1.447, 3.87, -16.069], [2.128, 6.877, -15.993], [3.452, 0.057, -15.23], [5.102, 5.962, -15.004], [4.257, 3.09, -15.02], [5.809, 9.056, -14.936], [4.226, 10.941, -14.778], [2.157, 2.064, -14.668], [3.75, 7.926, -14.424], [2.905, 5.066, -14.418], [7.92, 11.596, -13.876], [6.027, 2.9, -13.645], [6.491, 5.087, -13.566], [2.598, 9.598, -13.279], [3.089, 6.629, -12.856], [2.771, 1.927, -12.179], [4.674, 11.102, -12.307], [6.087, 5.79, -12.187], [3.108, 3.859, -12.184], [5.434, 8.101, -12.236], [5.643, 2.355, -12.149], [4.35, 0.935, -12.11], [5.929, 9.88, -11.772], [2.939, 9.831, -11.733], [2.854, 7.02, -10.931], [1.634, 3.841, -10.682], [7.09, 7.942, -10.651], [4.189, 4.066, -10.632], [4.508, 7.722, -10.63], [1.461, 0.043, -10.662], [5.846, 4.813, -10.62], [4.366, 0.053, -10.525], [1.488, 1.909, -10.566], [7.282, 9.964, -10.473], [2.817, 6.012, -9.278], [2.824, 2.1, -9.098], [4.33, 10.828, -9.163], [5.877, 5.838, -9.116], [6.006, 2.027, -9.115], [5.726, 7.768, -9.139], [3.0, 4.124, -9.102], [5.896, 9.817, -9.03], [4.413, 1.12, -9.049], [2.733, 9.94, -9.029], [2.884, 7.005, -7.7], [4.388, 11.875, -7.626], [4.514, 7.836, -7.624], [7.109, 7.987, -7.602], [4.194, 4.013, -7.59], [1.605, 3.902, -7.593], [4.324, 0.059, -7.563], [5.814, 4.861, -7.574], [1.399, 1.902, -7.573], [7.314, 10.002, -7.546], [4.339, 10.84, -6.096], [4.359, 1.095, -6.055], [2.982, 4.092, -6.068], [5.699, 7.826, -6.088], [2.736, 9.949, -6.06], [5.969, 1.975, -6.078], [5.918, 9.836, -6.073], [2.771, 2.073, -6.071], [2.852, 6.016, -6.113], [5.854, 5.899, -6.068], [5.802, 4.873, -4.557], [2.89, 7.029, -4.557], [7.328, 10.013, -4.557], [1.364, 1.888, -4.557], [4.192, 3.996, -4.557], [4.5, 7.906, -4.557], [1.58, 3.888, -4.557], [7.111, 8.013, -4.557], [4.309, 0.045, -4.557], [4.382, 11.857, -4.557], [4.339, 10.824, -3.038], [4.352, 1.078, -3.038], [2.982, 4.062, -3.038], [5.709, 7.839, -3.038], [2.729, 9.947, -3.038], [5.962, 1.955, -3.038], [5.926, 9.839, -3.038], [2.766, 2.062, -3.038], [2.847, 5.996, -3.038], [5.844, 5.906, -3.038], [5.802, 4.873, -1.519], [2.89, 7.029, -1.519], [7.328, 10.013, -1.519], [1.364, 1.888, -1.519], [4.192, 3.996, -1.519], [4.5, 7.906, -1.519], [1.58, 3.888, -1.519], [7.111, 8.013, -1.519], [4.309, 0.045, -1.519], [4.382, 11.857, -1.519], [4.339, 10.824, 0.0], [4.352, 1.078, 0.0], [2.982, 4.062, 0.0], [5.709, 7.839, 0.0], [2.729, 9.947, 0.0], [5.962, 1.955, 0.0], [5.926, 9.839, 0.0], [2.766, 2.062, 0.0], [2.847, 5.996, 0.0], [5.844, 5.906, 0.0], [5.802, 4.873, 1.519], [2.89, 7.029, 1.519], [7.328, 10.013, 1.519], [1.364, 1.888, 1.519], [4.192, 3.996, 1.519], [4.5, 7.906, 1.519], [1.58, 3.888, 1.519], [7.111, 8.013, 1.519], [4.309, 0.045, 1.519], [4.382, 11.857, 1.519], [4.339, 10.824, 3.038], [4.352, 1.078, 3.038], [2.982, 4.062, 3.038], [5.709, 7.839, 3.038], [2.729, 9.947, 3.038], [5.962, 1.955, 3.038], [5.926, 9.839, 3.038], [2.766, 2.062, 3.038], [2.847, 5.996, 3.038], [5.844, 5.906, 3.038], [5.802, 4.873, 4.557], [2.89, 7.029, 4.557], [7.328, 10.013, 4.557], [1.364, 1.888, 4.557], [4.192, 3.996, 4.557], [4.5, 7.906, 4.557], [1.58, 3.888, 4.557], [7.111, 8.013, 4.557], [4.309, 0.045, 4.557], [4.382, 11.857, 4.557], [4.344, 10.86, 6.11], [4.346, 1.073, 6.102], [2.979, 4.044, 6.079], [5.737, 7.837, 6.016], [2.72, 10.01, 6.079], [5.962, 1.948, 6.098], [5.929, 9.868, 6.064], [2.75, 2.053, 6.09], [2.867, 5.978, 6.08], [5.841, 5.889, 6.073], [7.183, 8.008, 7.45], [7.296, 10.084, 7.564], [5.774, 4.799, 7.552], [1.35, 1.864, 7.63], [4.173, 3.926, 7.616], [4.537, 7.932, 7.539], [2.953, 7.018, 7.604], [1.573, 3.874, 7.651], [4.372, 11.844, 7.67], [4.26, 0.11, 7.68], [5.89, 7.791, 8.863], [5.836, 5.887, 9.009], [2.982, 4.107, 9.161], [2.643, 9.96, 9.078], [5.849, 9.786, 9.042], [5.949, 1.89, 9.164], [3.116, 6.017, 9.124], [4.276, 10.782, 9.216], [4.289, 1.125, 9.243], [2.723, 2.148, 9.2], [7.074, 7.854, 10.28], [7.285, 9.767, 10.586], [1.272, 1.762, 10.709], [4.519, 3.66, 10.678], [5.821, 5.152, 10.692], [4.16, 11.743, 10.759], [4.079, 0.047, 10.803], [2.598, 6.723, 10.831], [1.837, 4.872, 10.926], [2.891, 9.798, 11.901], [4.02, 3.401, 12.262], [3.403, 0.343, 12.281], [5.642, 9.296, 12.251], [4.814, 6.222, 12.41], [4.198, 11.126, 12.867], [3.55, 8.18, 12.969], [2.123, 2.215, 13.062], [2.741, 5.178, 13.134], [5.598, 2.92, 13.747], [7.751, 11.846, 13.828], [6.987, 8.756, 13.873], [6.291, 5.82, 13.933], [1.889, 0.661, 14.819], [4.078, 9.614, 14.866], [3.302, 6.654, 14.887], [2.597, 3.655, 14.925], [4.055, 1.713, 15.421], [6.225, 10.622, 15.407], [5.457, 7.66, 15.457], [4.748, 4.676, 15.485], [1.895, 7.031, 16.467], [2.625, 9.985, 16.432], [0.484, 1.07, 16.416], [1.167, 4.049, 16.48], [4.85, 6.242, 17.409], [5.557, 9.217, 17.384], [3.414, 0.288, 17.34], [4.15, 3.275, 17.387], [2.706, 5.245, 18.019], [3.42, 8.191, 17.994], [4.144, 11.168, 17.966], [1.992, 2.257, 17.978], [6.274, 5.883, 19.006], [6.98, 8.808, 18.964], [7.698, 11.811, 18.942], [5.57, 2.905, 18.98], [3.363, 6.657, 19.987], [4.054, 9.565, 19.932], [1.877, 0.674, 19.86], [2.646, 3.68, 19.917], [5.518, 7.642, 20.604], [6.162, 10.601, 20.447], [4.028, 1.722, 20.469], [4.778, 4.689, 20.582]]}}, {"contact_face": "(001)", "contact_strains_percent": [1.3, -4.1], "area_angstrom2": 69.1, "formula": "Ga60O90P40W20", "electron_barrier_eV": 0.94, "hole_barrier_eV": 3.25, "interface_energy_J_per_m2": 2.47, "rough_electron_barriers_at_the_semiconductors_upper_and_lower_faces_from_the_field_in_its_middle_eV": [1.12, 0.77], "k_mesh": [6, 2, 1], "largest_force_eV_per_angstrom": 0.108, "relaxation_settled": true, "thickest_mixed_layer_angstrom": 0.0, "contact_atoms": 60, "contact_atoms_over_3.6_angstrom_from_the_semiconductors": 38, "structure_from_the_learned_potential": {"lattice_angstrom": [[5.808, 0.0, 0.0], [2.884, 11.902, 0.0], [0.653, 0.287, 36.258]], "species": ["P", "P", "P", "P", "P", "P", "P", "P", "W", "W", "W", "W", "P", "P", "P", "P", "Ga", "O", "O", "O", "Ga", "O", "Ga", "O", "Ga", "O", "Ga", "O", "O", "O", "Ga", "Ga", "O", "O", "Ga", "O", "O", "O", "O", "Ga", "O", "O", "Ga", "Ga", "O", "Ga", "Ga", "Ga", "Ga", "Ga", "O", "O", "O", "O", "O", "O", "Ga", "Ga", "Ga", "Ga", "O", "O", "O", "O", "O", "O", "Ga", "Ga", "Ga", "Ga", "O", "O", "O", "O", "O", "O", "Ga", "Ga", "Ga", "Ga", "O", "O", "O", "O", "O", "O", "Ga", "Ga", "Ga", "Ga", "O", "O", "O", "O", "O", "O", "Ga", "Ga", "Ga", "Ga", "O", "O", "O", "O", "O", "O", "Ga", "Ga", "Ga", "Ga", "O", "O", "O", "O", "O", "O", "Ga", "Ga", "Ga", "Ga", "O", "O", "O", "O", "O", "O", "Ga", "Ga", "Ga", "Ga", "O", "O", "O", "O", "O", "O", "Ga", "Ga", "O", "O", "Ga", "O", "Ga", "O", "O", "O", "O", "O", "Ga", "Ga", "O", "O", "O", "Ga", "O", "Ga", "O", "O", "Ga", "Ga", "Ga", "O", "O", "O", "Ga", "O", "P", "P", "P", "P", "W", "W", "W", "W", "P", "P", "P", "P", "P", "P", "P", "P", "W", "W", "W", "W", "P", "P", "P", "P", "P", "P", "P", "P", "W", "W", "W", "W", "P", "P", "P", "P", "P", "P", "P", "P", "W", "W", "W", "W"], "cartesian_positions_angstrom": [[6.834, 7.536, -14.775], [1.849, 4.431, -14.72], [2.651, 1.536, -14.684], [6.172, 10.453, -14.641], [4.76, 5.332, -13.781], [3.242, 11.154, -13.655], [5.448, 2.239, -13.655], [4.039, 8.268, -13.63], [2.613, 6.332, -13.441], [7.653, 9.24, -13.224], [3.403, 3.377, -13.201], [4.067, 0.311, -13.143], [1.467, 2.167, -12.456], [6.307, 5.941, -12.422], [1.862, 0.023, -12.267], [5.954, 8.008, -11.795], [2.934, 6.849, -10.968], [4.424, 0.227, -10.934], [4.122, 3.876, -10.809], [4.381, 11.69, -10.744], [7.54, 10.204, -10.778], [4.692, 8.059, -10.749], [5.654, 4.859, -10.543], [7.039, 7.792, -10.495], [1.25, 2.175, -10.261], [1.42, 4.01, -10.164], [4.287, 1.02, -9.265], [2.981, 6.105, -9.256], [6.037, 9.868, -9.216], [2.764, 9.988, -9.199], [3.02, 4.154, -9.171], [4.423, 10.724, -9.121], [2.738, 2.022, -9.092], [5.7, 5.926, -9.032], [5.788, 7.83, -8.991], [5.863, 1.889, -8.944], [4.281, 0.034, -7.68], [4.397, 11.812, -7.634], [4.166, 3.999, -7.637], [2.947, 7.054, -7.669], [4.51, 8.03, -7.599], [7.162, 8.036, -7.601], [7.357, 10.033, -7.619], [5.811, 4.83, -7.556], [1.577, 3.862, -7.502], [1.39, 1.852, -7.482], [4.353, 10.814, -6.066], [4.349, 1.03, -6.109], [2.973, 4.084, -6.07], [5.719, 7.848, -6.035], [2.733, 9.959, -6.102], [5.944, 1.929, -6.057], [5.942, 9.84, -6.098], [2.778, 2.033, -6.074], [2.873, 6.034, -6.13], [5.842, 5.921, -6.078], [5.802, 4.873, -4.557], [2.89, 7.029, -4.557], [7.328, 10.013, -4.557], [1.364, 1.888, -4.557], [4.192, 3.996, -4.557], [4.5, 7.906, -4.557], [1.58, 3.888, -4.557], [7.111, 8.013, -4.557], [4.309, 0.045, -4.557], [4.382, 11.857, -4.557], [4.339, 10.824, -3.038], [4.352, 1.078, -3.038], [2.982, 4.062, -3.038], [5.709, 7.839, -3.038], [2.729, 9.947, -3.038], [5.962, 1.955, -3.038], [5.926, 9.839, -3.038], [2.766, 2.062, -3.038], [2.847, 5.996, -3.038], [5.844, 5.906, -3.038], [5.802, 4.873, -1.519], [2.89, 7.029, -1.519], [7.328, 10.013, -1.519], [1.364, 1.888, -1.519], [4.192, 3.996, -1.519], [4.5, 7.906, -1.519], [1.58, 3.888, -1.519], [7.111, 8.013, -1.519], [4.309, 0.045, -1.519], [4.382, 11.857, -1.519], [4.339, 10.824, 0.0], [4.352, 1.078, 0.0], [2.982, 4.062, 0.0], [5.709, 7.839, 0.0], [2.729, 9.947, 0.0], [5.962, 1.955, 0.0], [5.926, 9.839, 0.0], [2.766, 2.062, 0.0], [2.847, 5.996, 0.0], [5.844, 5.906, 0.0], [5.802, 4.873, 1.519], [2.89, 7.029, 1.519], [7.328, 10.013, 1.519], [1.364, 1.888, 1.519], [4.192, 3.996, 1.519], [4.5, 7.906, 1.519], [1.58, 3.888, 1.519], [7.111, 8.013, 1.519], [4.309, 0.045, 1.519], [4.382, 11.857, 1.519], [4.339, 10.824, 3.038], [4.352, 1.078, 3.038], [2.982, 4.062, 3.038], [5.709, 7.839, 3.038], [2.729, 9.947, 3.038], [5.962, 1.955, 3.038], [5.926, 9.839, 3.038], [2.766, 2.062, 3.038], [2.847, 5.996, 3.038], [5.844, 5.906, 3.038], [5.802, 4.873, 4.557], [2.89, 7.029, 4.557], [7.328, 10.013, 4.557], [1.364, 1.888, 4.557], [4.192, 3.996, 4.557], [4.5, 7.906, 4.557], [1.58, 3.888, 4.557], [7.111, 8.013, 4.557], [4.309, 0.045, 4.557], [4.382, 11.857, 4.557], [4.348, 10.83, 6.081], [4.339, 1.051, 6.097], [2.974, 4.074, 6.062], [5.72, 7.854, 6.06], [2.728, 9.98, 6.093], [5.946, 1.933, 6.065], [5.934, 9.858, 6.095], [2.758, 2.035, 6.079], [2.876, 6.018, 6.118], [5.845, 5.913, 6.071], [1.364, 1.837, 7.52], [5.8, 4.811, 7.525], [7.134, 8.047, 7.554], [1.579, 3.841, 7.545], [7.345, 10.055, 7.602], [4.198, 3.903, 7.593], [2.911, 7.068, 7.648], [4.506, 7.999, 7.627], [4.413, 11.819, 7.654], [4.295, 0.079, 7.682], [5.729, 5.893, 9.005], [5.931, 1.903, 9.042], [5.758, 7.816, 9.063], [2.998, 4.057, 9.1], [2.972, 5.963, 9.127], [2.759, 10.046, 9.129], [2.726, 2.01, 9.144], [4.421, 10.754, 9.177], [6.049, 9.905, 9.199], [4.326, 1.075, 9.242], [7.156, 7.793, 10.3], [1.535, 4.015, 10.358], [1.328, 2.102, 10.432], [5.693, 4.814, 10.475], [7.512, 9.605, 10.639], [4.549, 8.33, 10.638], [4.151, 3.791, 10.728], [4.358, 11.816, 10.789], [2.59, 6.549, 10.832], [4.256, 0.575, 11.056], [4.402, 8.406, 12.207], [3.849, 11.432, 12.284], [6.15, 2.467, 12.467], [5.379, 5.681, 12.512], [4.684, 0.605, 12.862], [4.127, 3.672, 13.029], [2.53, 9.599, 13.106], [3.304, 6.572, 13.244], [6.039, 8.899, 13.748], [5.328, 11.883, 13.853], [1.833, 2.97, 13.932], [6.882, 5.972, 14.001], [4.637, 2.172, 14.857], [8.241, 11.152, 14.906], [3.144, 8.187, 14.974], [3.931, 5.106, 14.988], [4.612, 10.117, 15.464], [1.008, 1.17, 15.501], [6.092, 4.133, 15.524], [5.328, 7.164, 15.534], [2.487, 4.757, 16.55], [3.25, 1.789, 16.482], [7.533, 7.795, 16.549], [6.826, 10.75, 16.491], [5.443, 5.564, 17.441], [6.197, 2.583, 17.439], [4.703, 8.563, 17.434], [3.998, 11.525, 17.426], [3.276, 6.58, 18.04], [4.033, 3.579, 18.037], [2.548, 9.588, 18.029], [4.755, 0.625, 18.037], [6.847, 5.934, 19.046], [1.789, 2.946, 19.055], [6.108, 8.968, 19.03], [2.511, -0.006, 19.05], [3.906, 5.157, 19.953], [4.676, 2.178, 19.956], [3.161, 8.179, 19.967], [8.246, 11.12, 19.995], [6.076, 4.137, 20.588], [1.003, 1.166, 20.598], [5.307, 7.156, 20.518], [4.6, 10.117, 20.596]]}, "structure_relaxed_in_r2scan": {"lattice_angstrom": [[5.808, 0.0, 0.0], [2.884, 11.902, 0.0], [0.611, 0.285, 36.299]], "species": ["P", "P", "P", "P", "P", "P", "P", "P", "W", "W", "W", "W", "P", "P", "P", "P", "Ga", "O", "O", "O", "Ga", "O", "Ga", "O", "Ga", "O", "Ga", "O", "O", "O", "Ga", "Ga", "O", "O", "Ga", "O", "O", "O", "O", "Ga", "O", "O", "Ga", "Ga", "O", "Ga", "Ga", "Ga", "Ga", "Ga", "O", "O", "O", "O", "O", "O", "Ga", "Ga", "Ga", "Ga", "O", "O", "O", "O", "O", "O", "Ga", "Ga", "Ga", "Ga", "O", "O", "O", "O", "O", "O", "Ga", "Ga", "Ga", "Ga", "O", "O", "O", "O", "O", "O", "Ga", "Ga", "Ga", "Ga", "O", "O", "O", "O", "O", "O", "Ga", "Ga", "Ga", "Ga", "O", "O", "O", "O", "O", "O", "Ga", "Ga", "Ga", "Ga", "O", "O", "O", "O", "O", "O", "Ga", "Ga", "Ga", "Ga", "O", "O", "O", "O", "O", "O", "Ga", "Ga", "Ga", "Ga", "O", "O", "O", "O", "O", "O", "Ga", "Ga", "O", "O", "Ga", "O", "Ga", "O", "O", "O", "O", "O", "Ga", "Ga", "O", "O", "O", "Ga", "O", "Ga", "O", "O", "Ga", "Ga", "Ga", "O", "O", "O", "Ga", "O", "P", "P", "P", "P", "W", "W", "W", "W", "P", "P", "P", "P", "P", "P", "P", "P", "W", "W", "W", "W", "P", "P", "P", "P", "P", "P", "P", "P", "W", "W", "W", "W", "P", "P", "P", "P", "P", "P", "P", "P", "W", "W", "W", "W"], "cartesian_positions_angstrom": [[6.865, 7.522, -14.822], [1.895, 4.414, -14.716], [2.666, 1.496, -14.723], [6.225, 10.429, -14.668], [4.734, 5.307, -13.784], [3.219, 11.125, -13.652], [5.445, 2.182, -13.685], [4.133, 8.254, -13.636], [2.634, 6.372, -13.46], [7.717, 9.149, -13.182], [3.413, 3.324, -13.186], [4.054, 0.277, -13.153], [1.487, 2.127, -12.463], [6.288, 5.944, -12.455], [1.847, -0.025, -12.269], [5.904, 8.018, -11.862], [2.903, 6.826, -10.958], [4.387, 0.201, -10.858], [4.154, 3.846, -10.756], [4.321, 11.655, -10.762], [7.425, 10.214, -10.706], [4.704, 8.098, -10.746], [5.661, 4.885, -10.558], [7.053, 7.804, -10.509], [1.22, 2.191, -10.265], [1.419, 4.019, -10.164], [4.27, 1.047, -9.24], [2.969, 6.09, -9.235], [6.023, 9.883, -9.189], [2.75, 9.961, -9.177], [3.03, 4.142, -9.185], [4.394, 10.732, -9.138], [2.704, 2.027, -9.069], [5.707, 5.937, -9.029], [5.791, 7.836, -9.024], [5.85, 1.912, -8.924], [4.279, 0.037, -7.663], [4.381, 11.812, -7.637], [4.159, 4.008, -7.623], [2.945, 7.053, -7.666], [4.515, 8.021, -7.601], [7.152, 8.034, -7.589], [7.36, 10.034, -7.61], [5.805, 4.842, -7.562], [1.565, 3.872, -7.477], [1.377, 1.864, -7.489], [4.354, 10.821, -6.078], [4.345, 1.034, -6.109], [2.968, 4.085, -6.082], [5.719, 7.85, -6.054], [2.732, 9.968, -6.086], [5.946, 1.917, -6.041], [5.944, 9.846, -6.081], [2.77, 2.033, -6.062], [2.873, 6.036, -6.119], [5.834, 5.923, -6.069], [5.802, 4.873, -4.557], [2.89, 7.029, -4.557], [7.328, 10.013, -4.557], [1.364, 1.888, -4.557], [4.192, 3.996, -4.557], [4.5, 7.906, -4.557], [1.58, 3.888, -4.557], [7.111, 8.013, -4.557], [4.309, 0.045, -4.557], [4.382, 11.857, -4.557], [4.339, 10.824, -3.038], [4.352, 1.078, -3.038], [2.982, 4.062, -3.038], [5.709, 7.839, -3.038], [2.729, 9.947, -3.038], [5.962, 1.955, -3.038], [5.926, 9.839, -3.038], [2.766, 2.062, -3.038], [2.847, 5.996, -3.038], [5.844, 5.906, -3.038], [5.802, 4.873, -1.519], [2.89, 7.029, -1.519], [7.328, 10.013, -1.519], [1.364, 1.888, -1.519], [4.192, 3.996, -1.519], [4.5, 7.906, -1.519], [1.58, 3.888, -1.519], [7.111, 8.013, -1.519], [4.309, 0.045, -1.519], [4.382, 11.857, -1.519], [4.339, 10.824, 0.0], [4.352, 1.078, 0.0], [2.982, 4.062, 0.0], [5.709, 7.839, 0.0], [2.729, 9.947, 0.0], [5.962, 1.955, 0.0], [5.926, 9.839, 0.0], [2.766, 2.062, 0.0], [2.847, 5.996, 0.0], [5.844, 5.906, 0.0], [5.802, 4.873, 1.519], [2.89, 7.029, 1.519], [7.328, 10.013, 1.519], [1.364, 1.888, 1.519], [4.192, 3.996, 1.519], [4.5, 7.906, 1.519], [1.58, 3.888, 1.519], [7.111, 8.013, 1.519], [4.309, 0.045, 1.519], [4.382, 11.857, 1.519], [4.339, 10.824, 3.038], [4.352, 1.078, 3.038], [2.982, 4.062, 3.038], [5.709, 7.839, 3.038], [2.729, 9.947, 3.038], [5.962, 1.955, 3.038], [5.926, 9.839, 3.038], [2.766, 2.062, 3.038], [2.847, 5.996, 3.038], [5.844, 5.906, 3.038], [5.802, 4.873, 4.557], [2.89, 7.029, 4.557], [7.328, 10.013, 4.557], [1.364, 1.888, 4.557], [4.192, 3.996, 4.557], [4.5, 7.906, 4.557], [1.58, 3.888, 4.557], [7.111, 8.013, 4.557], [4.309, 0.045, 4.557], [4.382, 11.857, 4.557], [4.347, 10.831, 6.091], [4.342, 1.056, 6.093], [2.972, 4.077, 6.073], [5.72, 7.858, 6.077], [2.723, 9.991, 6.082], [5.954, 1.921, 6.056], [5.934, 9.861, 6.074], [2.758, 2.033, 6.059], [2.876, 6.022, 6.112], [5.841, 5.921, 6.057], [1.371, 1.843, 7.522], [5.804, 4.832, 7.529], [7.136, 8.049, 7.54], [1.578, 3.852, 7.522], [7.347, 10.053, 7.607], [4.203, 3.918, 7.568], [2.91, 7.061, 7.66], [4.508, 7.995, 7.627], [4.408, 11.817, 7.65], [4.296, 0.08, 7.661], [5.755, 5.919, 8.997], [5.939, 1.875, 9.033], [5.76, 7.836, 9.081], [3.031, 4.071, 9.111], [2.969, 5.972, 9.135], [2.764, 10.046, 9.122], [2.7, 1.999, 9.1], [4.421, 10.764, 9.187], [6.048, 9.911, 9.172], [4.311, 1.116, 9.193], [7.182, 7.812, 10.294], [1.538, 4.006, 10.33], [1.32, 2.129, 10.43], [5.708, 4.832, 10.472], [7.538, 9.602, 10.657], [4.589, 8.366, 10.681], [4.218, 3.752, 10.587], [4.365, 11.798, 10.819], [2.571, 6.531, 10.875], [4.197, 0.56, 11.006], [4.415, 8.377, 12.241], [3.844, 11.404, 12.3], [6.157, 2.43, 12.492], [5.367, 5.645, 12.521], [4.624, 0.601, 12.761], [4.175, 3.62, 13.148], [2.545, 9.608, 13.142], [3.32, 6.554, 13.302], [6.036, 8.879, 13.744], [5.326, 11.915, 13.902], [1.852, 2.986, 13.935], [6.881, 5.938, 14.001], [4.654, 2.171, 14.943], [8.262, 11.138, 14.935], [3.123, 8.166, 14.99], [3.908, 5.073, 15.026], [4.588, 10.102, 15.476], [1.021, 1.157, 15.569], [6.075, 4.097, 15.575], [5.285, 7.118, 15.573], [2.472, 4.737, 16.586], [3.233, 1.761, 16.545], [7.52, 7.76, 16.552], [6.824, 10.736, 16.513], [5.428, 5.539, 17.479], [6.173, 2.554, 17.495], [4.704, 8.561, 17.442], [3.991, 11.498, 17.469], [3.267, 6.565, 18.082], [4.014, 3.562, 18.096], [2.534, 9.564, 18.057], [4.752, 0.597, 18.097], [6.835, 5.904, 19.075], [1.774, 2.924, 19.09], [6.094, 8.942, 19.041], [2.513, -0.037, 19.094], [3.889, 5.155, 20.001], [4.661, 2.156, 19.998], [3.155, 8.152, 19.988], [8.258, 11.081, 20.034], [6.044, 4.108, 20.638], [0.978, 1.139, 20.622], [5.281, 7.138, 20.548], [4.589, 10.084, 20.644]]}}, {"contact_face": "(111)", "contact_strains_percent": [5.9, -4.0], "area_angstrom2": 69.1, "formula": "Ga60O90P40W19", "electron_barrier_eV": 0.84, "hole_barrier_eV": 3.34, "interface_energy_J_per_m2": 2.08, "rough_electron_barriers_at_the_semiconductors_upper_and_lower_faces_from_the_field_in_its_middle_eV": [0.63, 1.06], "k_mesh": [6, 2, 1], "largest_force_eV_per_angstrom": 0.108, "relaxation_settled": true, "thickest_mixed_layer_angstrom": 0.0, "contact_atoms": 59, "contact_atoms_over_3.6_angstrom_from_the_semiconductors": 36, "structure_from_the_learned_potential": {"lattice_angstrom": [[5.808, 0.0, 0.0], [2.884, 11.902, 0.0], [0.265, 2.434, 36.244]], "species": ["P", "P", "W", "P", "W", "P", "P", "P", "P", "P", "W", "W", "P", "P", "P", "W", "W", "P", "P", "P", "O", "Ga", "O", "Ga", "O", "O", "Ga", "O", "Ga", "O", "O", "Ga", "O", "Ga", "Ga", "O", "O", "O", "Ga", "O", "O", "O", "O", "Ga", "O", "O", "Ga", "Ga", "Ga", "O", "Ga", "Ga", "Ga", "Ga", "O", "O", "O", "O", "O", "O", "Ga", "Ga", "Ga", "Ga", "O", "O", "O", "O", "O", "O", "Ga", "Ga", "Ga", "Ga", "O", "O", "O", "O", "O", "O", "Ga", "Ga", "Ga", "Ga", "O", "O", "O", "O", "O", "O", "Ga", "Ga", "Ga", "Ga", "O", "O", "O", "O", "O", "O", "Ga", "Ga", "Ga", "Ga", "O", "O", "O", "O", "O", "O", "Ga", "Ga", "Ga", "Ga", "O", "O", "O", "O", "O", "O", "Ga", "Ga", "Ga", "Ga", "O", "O", "O", "O", "O", "O", "Ga", "Ga", "Ga", "Ga", "O", "O", "O", "O", "O", "O", "Ga", "Ga", "O", "O", "Ga", "O", "O", "Ga", "O", "O", "O", "Ga", "O", "Ga", "Ga", "O", "O", "O", "Ga", "O", "Ga", "O", "O", "O", "O", "Ga", "Ga", "Ga", "O", "O", "P", "P", "W", "P", "P", "P", "P", "W", "W", "P", "P", "P", "P", "W", "W", "P", "P", "P", "P", "W", "W", "P", "P", "P", "P", "W", "W", "P", "P", "P", "P", "W", "W", "P", "P", "P", "P", "W", "W"], "cartesian_positions_angstrom": [[2.092, 0.482, -15.502], [3.605, 6.514, -15.453], [4.522, 8.879, -15.314], [5.185, 1.689, -15.26], [3.031, 2.867, -15.214], [6.632, 7.662, -15.236], [4.785, 4.779, -15.017], [6.243, 10.741, -14.998], [3.326, 10.41, -13.808], [1.874, 4.503, -13.758], [0.807, 1.024, -13.437], [2.319, 6.92, -13.399], [6.017, 3.252, -12.973], [3.063, 2.058, -12.808], [7.555, 9.253, -12.788], [4.032, 4.391, -12.696], [5.449, 10.426, -12.692], [5.829, 6.365, -12.523], [4.4, 0.344, -12.35], [4.512, 8.102, -12.208], [4.688, 11.208, -11.074], [2.639, 6.777, -10.769], [4.515, 0.076, -10.739], [1.358, 2.112, -10.751], [4.19, 4.281, -10.694], [4.24, 7.95, -10.576], [5.878, 5.114, -10.579], [1.504, 3.976, -10.47], [7.378, 9.767, -10.461], [7.091, 7.927, -10.23], [2.82, 2.066, -9.338], [4.403, 10.826, -9.273], [6.057, 1.834, -9.238], [4.386, 1.11, -9.184], [2.945, 4.087, -9.126], [2.824, 5.976, -9.101], [2.77, 10.044, -9.084], [5.974, 9.864, -9.064], [5.704, 7.842, -8.976], [5.746, 5.942, -8.974], [4.437, 11.856, -7.712], [4.323, 0.103, -7.652], [4.175, 3.895, -7.63], [2.869, 7.052, -7.606], [1.562, 3.823, -7.61], [4.461, 7.975, -7.559], [1.37, 1.855, -7.606], [5.774, 4.796, -7.548], [7.334, 10.063, -7.537], [7.115, 8.052, -7.488], [4.358, 10.87, -6.115], [4.35, 1.075, -6.075], [2.976, 4.055, -6.063], [5.713, 7.842, -6.038], [2.745, 10.006, -6.079], [5.968, 1.936, -6.11], [5.933, 9.881, -6.078], [2.759, 2.045, -6.105], [2.857, 5.986, -6.098], [5.836, 5.89, -6.082], [5.802, 4.873, -4.557], [2.89, 7.029, -4.557], [7.328, 10.013, -4.557], [1.364, 1.888, -4.557], [4.192, 3.996, -4.557], [4.5, 7.906, -4.557], [1.58, 3.888, -4.557], [7.111, 8.013, -4.557], [4.309, 0.045, -4.557], [4.382, 11.857, -4.557], [4.339, 10.824, -3.038], [4.352, 1.078, -3.038], [2.982, 4.062, -3.038], [5.709, 7.839, -3.038], [2.729, 9.947, -3.038], [5.962, 1.955, -3.038], [5.926, 9.839, -3.038], [2.766, 2.062, -3.038], [2.847, 5.996, -3.038], [5.844, 5.906, -3.038], [5.802, 4.873, -1.519], [2.89, 7.029, -1.519], [7.328, 10.013, -1.519], [1.364, 1.888, -1.519], [4.192, 3.996, -1.519], [4.5, 7.906, -1.519], [1.58, 3.888, -1.519], [7.111, 8.013, -1.519], [4.309, 0.045, -1.519], [4.382, 11.857, -1.519], [4.339, 10.824, 0.0], [4.352, 1.078, 0.0], [2.982, 4.062, 0.0], [5.709, 7.839, 0.0], [2.729, 9.947, 0.0], [5.962, 1.955, 0.0], [5.926, 9.839, 0.0], [2.766, 2.062, 0.0], [2.847, 5.996, 0.0], [5.844, 5.906, 0.0], [5.802, 4.873, 1.519], [2.89, 7.029, 1.519], [7.328, 10.013, 1.519], [1.364, 1.888, 1.519], [4.192, 3.996, 1.519], [4.5, 7.906, 1.519], [1.58, 3.888, 1.519], [7.111, 8.013, 1.519], [4.309, 0.045, 1.519], [4.382, 11.857, 1.519], [4.339, 10.824, 3.038], [4.352, 1.078, 3.038], [2.982, 4.062, 3.038], [5.709, 7.839, 3.038], [2.729, 9.947, 3.038], [5.962, 1.955, 3.038], [5.926, 9.839, 3.038], [2.766, 2.062, 3.038], [2.847, 5.996, 3.038], [5.844, 5.906, 3.038], [5.802, 4.873, 4.557], [2.89, 7.029, 4.557], [7.328, 10.013, 4.557], [1.364, 1.888, 4.557], [4.192, 3.996, 4.557], [4.5, 7.906, 4.557], [1.58, 3.888, 4.557], [7.111, 8.013, 4.557], [4.309, 0.045, 4.557], [4.382, 11.857, 4.557], [4.376, 10.866, 6.124], [4.336, 1.096, 6.031], [2.968, 4.103, 6.058], [5.689, 7.83, 6.069], [2.786, 9.939, 6.06], [5.94, 1.962, 6.05], [5.936, 9.837, 6.118], [2.754, 2.062, 6.078], [2.84, 6.033, 6.122], [5.838, 5.905, 6.106], [1.357, 1.894, 7.504], [7.405, 10.015, 7.509], [1.578, 3.882, 7.564], [4.242, 0.013, 7.532], [5.804, 4.86, 7.623], [4.188, 3.988, 7.594], [7.097, 8.072, 7.618], [2.857, 7.023, 7.678], [4.472, 7.908, 7.662], [4.349, 11.857, 7.707], [5.866, 1.978, 8.965], [4.301, 1.08, 9.001], [2.738, 2.042, 9.064], [3.027, 4.052, 9.108], [5.679, 7.836, 9.121], [5.824, 5.902, 9.162], [2.836, 5.948, 9.191], [2.586, 10.118, 9.165], [4.191, 11.0, 9.376], [5.596, 9.821, 9.478], [1.27, 2.001, 10.394], [7.082, 8.062, 10.367], [1.608, 3.799, 10.455], [4.025, 0.055, 10.532], [4.431, 3.832, 10.585], [7.172, 9.913, 10.6], [5.986, 4.963, 10.759], [2.453, 6.739, 10.844], [1.098, 0.256, 10.892], [4.352, 7.4, 10.941], [4.037, 0.702, 12.038], [4.848, 6.988, 12.425], [4.241, 3.07, 12.453], [8.108, 10.145, 12.819], [6.398, 4.065, 13.083], [5.476, 11.34, 13.128], [3.59, 5.299, 13.173], [0.403, 0.513, 13.148], [7.142, 6.387, 13.202], [2.008, 2.453, 13.322], [3.111, 8.178, 13.42], [4.856, 2.058, 14.593], [6.336, 8.126, 14.695], [6.809, 10.509, 14.96], [5.189, 4.607, 15.05], [1.68, 5.668, 15.555], [3.252, 11.61, 15.463], [4.825, 6.927, 15.805], [3.386, 0.907, 15.75], [2.686, 8.068, 15.855], [1.239, 2.117, 15.737], [4.474, 9.954, 16.008], [2.946, 4.005, 16.017], [7.342, 9.679, 17.274], [5.857, 3.698, 17.226], [4.884, 0.219, 17.564], [6.303, 6.19, 17.636], [2.787, 7.264, 18.191], [1.32, 1.322, 18.102], [5.865, 8.491, 18.403], [4.392, 2.519, 18.367], [3.735, 9.685, 18.39], [2.249, 3.714, 18.385], [5.477, 11.586, 18.626], [4.035, 5.591, 18.665], [8.37, 11.277, 19.844], [6.921, 5.315, 19.852], [5.899, 1.843, 20.203], [7.362, 7.793, 20.233]]}, "structure_relaxed_in_r2scan": {"lattice_angstrom": [[5.808, 0.0, 0.0], [2.884, 11.902, 0.0], [0.399, 2.557, 36.236]], "species": ["P", "P", "W", "P", "W", "P", "P", "P", "P", "P", "W", "W", "P", "P", "P", "W", "W", "P", "P", "P", "O", "Ga", "O", "Ga", "O", "O", "Ga", "O", "Ga", "O", "O", "Ga", "O", "Ga", "Ga", "O", "O", "O", "Ga", "O", "O", "O", "O", "Ga", "O", "O", "Ga", "Ga", "Ga", "O", "Ga", "Ga", "Ga", "Ga", "O", "O", "O", "O", "O", "O", "Ga", "Ga", "Ga", "Ga", "O", "O", "O", "O", "O", "O", "Ga", "Ga", "Ga", "Ga", "O", "O", "O", "O", "O", "O", "Ga", "Ga", "Ga", "Ga", "O", "O", "O", "O", "O", "O", "Ga", "Ga", "Ga", "Ga", "O", "O", "O", "O", "O", "O", "Ga", "Ga", "Ga", "Ga", "O", "O", "O", "O", "O", "O", "Ga", "Ga", "Ga", "Ga", "O", "O", "O", "O", "O", "O", "Ga", "Ga", "Ga", "Ga", "O", "O", "O", "O", "O", "O", "Ga", "Ga", "Ga", "Ga", "O", "O", "O", "O", "O", "O", "Ga", "Ga", "O", "O", "Ga", "O", "O", "Ga", "O", "O", "O", "Ga", "O", "Ga", "Ga", "O", "O", "O", "Ga", "O", "Ga", "O", "O", "O", "O", "Ga", "Ga", "Ga", "O", "O", "P", "P", "W", "P", "P", "P", "P", "W", "W", "P", "P", "P", "P", "W", "W", "P", "P", "P", "P", "W", "W", "P", "P", "P", "P", "W", "W", "P", "P", "P", "P", "W", "W", "P", "P", "P", "P", "W", "W"], "cartesian_positions_angstrom": [[2.018, 0.391, -15.511], [3.509, 6.412, -15.485], [4.41, 8.769, -15.271], [5.097, 1.6, -15.264], [2.935, 2.75, -15.234], [6.544, 7.576, -15.21], [4.696, 4.703, -14.999], [6.151, 10.643, -15.016], [3.264, 10.368, -13.759], [1.815, 4.443, -13.732], [0.78, 0.94, -13.463], [2.339, 6.87, -13.392], [5.982, 3.195, -12.947], [3.034, 2.049, -12.762], [7.485, 9.203, -12.799], [3.975, 4.315, -12.706], [5.402, 10.356, -12.687], [5.794, 6.337, -12.5], [4.37, 0.343, -12.375], [4.522, 8.102, -12.219], [4.752, 11.204, -11.038], [2.655, 6.796, -10.766], [4.526, 0.041, -10.761], [1.367, 2.13, -10.747], [4.199, 4.288, -10.67], [4.245, 7.964, -10.554], [5.877, 5.12, -10.559], [1.499, 3.981, -10.389], [7.376, 9.771, -10.437], [7.106, 7.931, -10.193], [2.82, 2.058, -9.28], [4.406, 10.828, -9.272], [6.052, 1.826, -9.23], [4.388, 1.086, -9.206], [2.984, 4.098, -9.147], [2.827, 5.986, -9.09], [2.775, 10.046, -9.057], [5.974, 9.853, -9.039], [5.664, 7.841, -9.006], [5.76, 5.952, -8.943], [4.432, 11.856, -7.7], [4.328, 0.095, -7.654], [4.185, 3.909, -7.614], [2.858, 7.048, -7.606], [1.576, 3.83, -7.574], [4.451, 7.976, -7.545], [1.384, 1.862, -7.626], [5.791, 4.804, -7.542], [7.335, 10.052, -7.538], [7.113, 8.058, -7.468], [4.358, 10.872, -6.124], [4.358, 1.07, -6.091], [2.976, 4.05, -6.085], [5.71, 7.844, -6.059], [2.743, 10.013, -6.064], [5.981, 1.917, -6.102], [5.93, 9.88, -6.05], [2.767, 2.036, -6.084], [2.855, 5.984, -6.084], [5.833, 5.895, -6.064], [5.802, 4.873, -4.557], [2.89, 7.029, -4.557], [7.328, 10.013, -4.557], [1.364, 1.888, -4.557], [4.192, 3.996, -4.557], [4.5, 7.906, -4.557], [1.58, 3.888, -4.557], [7.111, 8.013, -4.557], [4.309, 0.045, -4.557], [4.382, 11.857, -4.557], [4.339, 10.824, -3.038], [4.352, 1.078, -3.038], [2.982, 4.062, -3.038], [5.709, 7.839, -3.038], [2.729, 9.947, -3.038], [5.962, 1.955, -3.038], [5.926, 9.839, -3.038], [2.766, 2.062, -3.038], [2.847, 5.996, -3.038], [5.844, 5.906, -3.038], [5.802, 4.873, -1.519], [2.89, 7.029, -1.519], [7.328, 10.013, -1.519], [1.364, 1.888, -1.519], [4.192, 3.996, -1.519], [4.5, 7.906, -1.519], [1.58, 3.888, -1.519], [7.111, 8.013, -1.519], [4.309, 0.045, -1.519], [4.382, 11.857, -1.519], [4.339, 10.824, 0.0], [4.352, 1.078, 0.0], [2.982, 4.062, 0.0], [5.709, 7.839, 0.0], [2.729, 9.947, 0.0], [5.962, 1.955, 0.0], [5.926, 9.839, 0.0], [2.766, 2.062, 0.0], [2.847, 5.996, 0.0], [5.844, 5.906, 0.0], [5.802, 4.873, 1.519], [2.89, 7.029, 1.519], [7.328, 10.013, 1.519], [1.364, 1.888, 1.519], [4.192, 3.996, 1.519], [4.5, 7.906, 1.519], [1.58, 3.888, 1.519], [7.111, 8.013, 1.519], [4.309, 0.045, 1.519], [4.382, 11.857, 1.519], [4.339, 10.824, 3.038], [4.352, 1.078, 3.038], [2.982, 4.062, 3.038], [5.709, 7.839, 3.038], [2.729, 9.947, 3.038], [5.962, 1.955, 3.038], [5.926, 9.839, 3.038], [2.766, 2.062, 3.038], [2.847, 5.996, 3.038], [5.844, 5.906, 3.038], [5.802, 4.873, 4.557], [2.89, 7.029, 4.557], [7.328, 10.013, 4.557], [1.364, 1.888, 4.557], [4.192, 3.996, 4.557], [4.5, 7.906, 4.557], [1.58, 3.888, 4.557], [7.111, 8.013, 4.557], [4.309, 0.045, 4.557], [4.382, 11.857, 4.557], [4.362, 10.859, 6.128], [4.336, 1.084, 6.048], [2.967, 4.103, 6.07], [5.689, 7.832, 6.094], [2.764, 9.951, 6.057], [5.94, 1.95, 6.03], [5.927, 9.837, 6.101], [2.757, 2.061, 6.049], [2.842, 6.034, 6.111], [5.831, 5.907, 6.092], [1.362, 1.896, 7.494], [7.382, 10.006, 7.533], [1.579, 3.889, 7.528], [4.248, 0.012, 7.54], [5.807, 4.864, 7.62], [4.181, 4.013, 7.578], [7.095, 8.053, 7.588], [2.853, 7.008, 7.688], [4.477, 7.881, 7.668], [4.344, 11.857, 7.68], [5.883, 1.986, 8.928], [4.322, 1.089, 9.016], [2.743, 2.04, 9.004], [3.04, 4.048, 9.126], [5.671, 7.824, 9.16], [5.823, 5.889, 9.161], [2.855, 5.951, 9.206], [2.613, 10.11, 9.144], [4.214, 10.995, 9.355], [5.651, 9.833, 9.374], [1.31, 1.989, 10.361], [7.12, 8.066, 10.342], [1.586, 3.8, 10.413], [4.022, 0.053, 10.521], [4.386, 3.768, 10.53], [7.194, 9.918, 10.591], [5.91, 4.875, 10.723], [2.491, 6.765, 10.867], [1.106, 0.25, 10.838], [4.429, 7.417, 10.911], [3.982, 0.691, 12.033], [4.94, 7.005, 12.413], [4.285, 3.03, 12.491], [8.156, 10.158, 12.802], [6.438, 4.138, 13.068], [5.436, 11.275, 13.03], [3.678, 5.316, 13.158], [0.352, 0.532, 13.168], [7.266, 6.428, 13.27], [2.024, 2.486, 13.27], [3.203, 8.209, 13.393], [4.86, 2.076, 14.636], [6.333, 8.175, 14.691], [6.852, 10.568, 14.937], [5.236, 4.623, 15.033], [1.714, 5.65, 15.547], [3.268, 11.629, 15.459], [4.848, 6.95, 15.793], [3.388, 0.934, 15.761], [2.696, 8.063, 15.816], [1.249, 2.136, 15.765], [4.5, 9.973, 15.999], [2.99, 4.012, 16.038], [7.382, 9.704, 17.228], [5.901, 3.737, 17.24], [4.928, 0.268, 17.569], [6.35, 6.228, 17.63], [2.817, 7.299, 18.158], [1.357, 1.332, 18.104], [5.909, 8.536, 18.379], [4.436, 2.558, 18.36], [3.756, 9.697, 18.39], [2.285, 3.738, 18.402], [5.518, 11.604, 18.64], [4.069, 5.641, 18.654], [8.415, 11.304, 19.847], [6.961, 5.37, 19.858], [5.97, 1.868, 20.182], [7.425, 7.832, 20.217]]}}], "notes_on_the_results": {"notes": ["at electron barriers under 0.31 eV the Fermi level is inside r²SCAN's own conduction band, whose electrons may hold the barrier up", "the search could add or remove atoms at the chemical potentials given, as if from a reservoir, and the interface energy includes what that gained; had the two crystals been their only source, with pure elements left over, the same cells would give 2.34 J/m², or less if those elements reacted in turn", "the valence edge is the highest level on the k-mesh, without spin–orbit coupling, so the gap and the hole barrier may be a little over this method's converged values"]}, "run_times": ["structure search with the learned potential PET-MAD, 3 runs (209 to 220 atoms): 829 to 1,269 s each on 16 vCPUs (AMD EPYC).", "r²SCAN relaxation, 3 runs (209 to 220 atoms): 652 to 797 s each on 16 vCPUs (Intel Xeon).", "r²SCAN single point (220 atoms): 1,900 s on 16 vCPUs (Intel Xeon).", "r²SCAN single point, 2 runs (209 to 210 atoms): 234 to 420 s each on 16 vCPUs (Intel Xeon)."]}